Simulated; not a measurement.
{"series": "Permittivity and gap: perovskite AZrO₃ with 1 A vacancy and 1 O vacancy in 8 formula units, in the lowest arrangement found, stress-free", "what_changes": "A", "about": "These values are gathered from the members' own records, and the series may have further members that aren't given here. A pair of members is compared in the methods that have both. The methods disagree on it if two put it in opposite orders, each by more than any stated margin, and it's otherwise too close to tell if one is within that margin. Signs are counted likewise. A percentage is null where the mean size is within the margin. Agreement between methods doesn't show that they're right.", "quantities": [{"quantity": "1000 over the mean static permittivity", "methods_and_checks": ["DFT in VASP at 0 K, in small ordered cells, from structures that the learned potential PET-MAD proposed. Each functional has its own relaxations. A ferroelectric cell's permittivity is that of one frozen domain. So a dopant or strain that makes it more polar can lower it here, and yet raise it at room temperature, by bringing the Curie point nearer. No such permittivity has a check against measurements. Of the checks against measurements that bear on such cells, r²SCAN+rVV10 passed 2 and missed 1, as the members' records say. It missed the check of changes with doping and alloying. A doped cell is one arrangement in one shape of cell, either of which can decide the sign of a change."], "members": [{"member": "Ba", "note": "By formal charges, its ions' shifts give a polarisation in µC/cm² of 4.7 in r²SCAN+rVV10, 6.1 in PBEsol and 6.3 in the LDA.", "r²SCAN+rVV10": 28.7, "PBEsol": 24.8, "LDA": 27.6}, {"member": "Sr", "note": "By formal charges, its ions' shifts give a polarisation in µC/cm² of 6.5 in r²SCAN+rVV10, 7.1 in PBEsol and 7.1 in the LDA. Its own record lists a doubt.", "r²SCAN+rVV10": 34.2, "PBEsol": 32.0, "LDA": 35.9}], "agreement": {"margin": 0.5, "all methods": {"on_each_member's_sign": {"agree": 2, "disagree": 0}, "on_each_pair's_order": {"agree": 1, "disagree": 0}}, "PBEsol against r²SCAN+rVV10": {"on_each_member's_sign": {"agree": 2, "disagree": 0}, "on_each_pair's_order": {"agree": 1, "disagree": 0}, "mean_difference": -3.05, "mean_absolute_difference_as_percent_of_the_mean_size": 9.7, "mean_absolute_difference_in_changes_between_members_as_percent_of_their_mean_size": 30.9}, "LDA against r²SCAN+rVV10": {"on_each_member's_sign": {"agree": 2, "disagree": 0}, "on_each_pair's_order": {"agree": 1, "disagree": 0}, "mean_difference": 0.3, "mean_absolute_difference_as_percent_of_the_mean_size": 4.5, "mean_absolute_difference_in_changes_between_members_as_percent_of_their_mean_size": 50.9}}}, {"quantity": "the permittivity between fields of ±1 MV/cm along the most polarisable axis", "methods_and_checks": ["DFT in VASP at 0 K, in small ordered cells, from structures that the learned potential PET-MAD proposed. Each functional has its own relaxations. For such cells it has no check against measurements. A doped cell is one arrangement in one shape of cell, either of which can decide the sign of a change."], "members": [{"member": "Ba", "r²SCAN+rVV10": 36.0, "PBEsol": 42.4, "LDA": 37.8}, {"member": "Sr", "note": "Its own record lists a doubt.", "r²SCAN+rVV10": 30.4, "PBEsol": 33.6, "LDA": 29.2}], "agreement": {"margin": 1.1, "all methods": {"on_each_member's_sign": {"agree": 2, "disagree": 0}, "on_each_pair's_order": {"agree": 1, "disagree": 0}}, "PBEsol against r²SCAN+rVV10": {"on_each_member's_sign": {"agree": 2, "disagree": 0}, "on_each_pair's_order": {"agree": 1, "disagree": 0}, "mean_difference": 4.8, "mean_absolute_difference_as_percent_of_the_mean_size": 14.5, "mean_absolute_difference_in_changes_between_members_as_percent_of_their_mean_size": 57.1}, "LDA against r²SCAN+rVV10": {"on_each_member's_sign": {"agree": 2, "disagree": 0}, "on_each_pair's_order": {"agree": 1, "disagree": 0}, "mean_difference": 0.3, "mean_absolute_difference_as_percent_of_the_mean_size": 4.5, "mean_absolute_difference_in_changes_between_members_as_percent_of_their_mean_size": 53.6}}}, {"quantity": "the gap, in eV", "methods_and_checks": ["DFT in VASP at 0 K, in small ordered cells, from structures that the learned potential PET-MAD proposed. Each functional has its own relaxations, but for the hybrids and any G₀W₀, which are on the r²SCAN+rVV10 structures. Of the checks against measurements that bear on such cells, HSE06 passed 1 and missed none, as the members' records say. A doped cell is one arrangement in one shape of cell, either of which can decide the sign of a change."], "members": [{"member": "Ba", "r²SCAN+rVV10": 2.92, "PBEsol": 2.66, "LDA": 2.67, "HSE06": 4.01, "dielectric-dependent hybrid": 4.39}, {"member": "Sr", "note": "Its own record lists a doubt.", "r²SCAN+rVV10": 3.28, "PBEsol": 3.12, "LDA": 3.03, "HSE06": 4.46, "dielectric-dependent hybrid": 4.97}], "agreement": {"margin": 0.02, "all methods": {"on_each_member's_sign": {"agree": 2, "disagree": 0}, "on_each_pair's_order": {"agree": 1, "disagree": 0}}, "PBEsol against r²SCAN+rVV10": {"on_each_member's_sign": {"agree": 2, "disagree": 0}, "on_each_pair's_order": {"agree": 1, "disagree": 0}, "mean_difference": -0.21, "mean_absolute_difference_as_percent_of_the_mean_size": 6.8, "mean_absolute_difference_in_changes_between_members_as_percent_of_their_mean_size": 27.8}, "LDA against r²SCAN+rVV10": {"on_each_member's_sign": {"agree": 2, "disagree": 0}, "on_each_pair's_order": {"agree": 1, "disagree": 0}, "mean_difference": -0.25, "mean_absolute_difference_as_percent_of_the_mean_size": 8.1, "mean_absolute_difference_in_changes_between_members_as_percent_of_their_mean_size": 0.0}, "HSE06 against r²SCAN+rVV10": {"on_each_member's_sign": {"agree": 2, "disagree": 0}, "on_each_pair's_order": {"agree": 1, "disagree": 0}, "mean_difference": 1.14, "mean_absolute_difference_as_percent_of_the_mean_size": 36.6, "mean_absolute_difference_in_changes_between_members_as_percent_of_their_mean_size": 25.0}, "dielectric-dependent hybrid against r²SCAN+rVV10": {"on_each_member's_sign": {"agree": 2, "disagree": 0}, "on_each_pair's_order": {"agree": 1, "disagree": 0}, "mean_difference": 1.58, "mean_absolute_difference_as_percent_of_the_mean_size": 51.0, "mean_absolute_difference_in_changes_between_members_as_percent_of_their_mean_size": 61.1}}}]}